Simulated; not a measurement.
{"formula": "La2Zr3Zn2", "space_group": "R3m", "property": "electric field gradients and quadrupole couplings", "method": {"name": "r²SCAN", "program": "dft", "known_error": "In our tests on 74 crystals, 83 quadrupole couplings of various elements lay typically 10% from the measured ones, and within 25% four times in five, though small ones can be far off."}, "notes": ["The gradients are for atoms at rest. Vzz is the tensor's principal value of largest size. A coupling is the size of eQVzz/h, for the isotope's tabulated quadrupole moment Q (Stone, IAEA, INDC(NDS)-0833, 2021). A site's number counts its element's sites in the structure's order."], "values": {"sites": {"La1": {"Vzz_1e21_V_per_m2": 6.97, "asymmetry": 0.0, "Vzz_axis": "along c (towards a neighbouring Zr)", "isotope": "139La", "quadrupole_coupling_size_MHz": 34.7, "highest_NQR_line_MHz": 7.44}, "La2": {"Vzz_1e21_V_per_m2": -3.93, "asymmetry": 0.0, "Vzz_axis": "along c (along its bonds to Zn and Zr)", "isotope": "139La", "quadrupole_coupling_size_MHz": 19.6, "highest_NQR_line_MHz": 4.19}, "Zr1": {"Vzz_1e21_V_per_m2": -3.24, "asymmetry": 0.0, "isotope": "91Zr", "quadrupole_coupling_size_MHz": 13.8, "highest_NQR_line_MHz": 4.13}, "Zr2": {"Vzz_1e21_V_per_m2": 1.54, "asymmetry": 0.0, "isotope": "91Zr", "quadrupole_coupling_size_MHz": 6.54, "highest_NQR_line_MHz": 1.96}, "Zr3": {"Vzz_1e21_V_per_m2": -1.16, "asymmetry": 0.0, "isotope": "91Zr", "quadrupole_coupling_size_MHz": 4.94, "highest_NQR_line_MHz": 1.48}, "Zn1": {"Vzz_1e21_V_per_m2": 0.12, "asymmetry": 0.0, "isotope": "67Zn", "quadrupole_coupling_size_MHz": 0.357, "highest_NQR_line_MHz": 0.107}, "Zn2": {"Vzz_1e21_V_per_m2": -5.93, "asymmetry": 0.0, "isotope": "67Zn", "quadrupole_coupling_size_MHz": 17.5, "highest_NQR_line_MHz": 5.25}}}, "structure": {"cell": {"a": 5.148, "c": 22.682}, "sites": [["La", "3a", 0, 0, 0], ["La", "3a", 0, 0, 0.4375], ["Zr", "3a", 0, 0, 0.181], ["Zr", "3a", 0, 0, 0.582], ["Zr", "3a", 0, 0, 0.8518], ["Zn", "3a", 0, 0, 0.2994], ["Zn", "3a", 0, 0, 0.7162]], "relaxed_in": "r²SCAN", "starting_structure": "a calculated one from the Open Quantum Materials Database"}, "ground_state": {"method": "r²SCAN", "program": "dft", "energy_above_hull_meV_per_atom": 98, "magnetic_order": "none"}, "notes_on_the_results": {"notes": ["At Zr1, Zr2, Zr3, Zn1 and Zn2, a coarser mesh of k-points may change the gradient by up to a quarter, or by 0.04 × 10²¹ V/m² where it is small."]}, "run_times": {"this_property": ["r²SCAN single point with electric field gradients, 2 runs (7 atoms): 15 s (1,323 k-points) and 19 s (2,560 k-points) on 16 vCPUs (AMD EPYC)."]}}